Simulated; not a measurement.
{"material": "amorphous As₂₄Se₃₉Te₃₇", "nominal_atomic_percent": {"As": 24.0, "Se": 39.0, "Te": 37.0}, "how_its_cells_were_made": "A learned potential (a NEP) cooled 6 melts of about 100 atoms (starting temperature 1200 K) at 0.7 K/ps, under 0.3 GPa, and another, PET-MAD, annealed them. VASP, in r²SCAN+rVV10 without spin, then relaxed each glass's atoms and volume at 0 K. The melts were cooled under a load, which was chosen to bring six trial glasses near their measured densities. So fast a quench leaves more disorder than a real glass has, and the composition may really crystallise or unmix.", "cell": "Number 2 of 6. One cell's values scatter about the glass's.", "atoms_in_the_cell": {"As": 24, "Se": 39, "Te": 37}, "structure": {"method": "A learned potential's quench, last relaxed in r²SCAN+rVV10 by our DFT code.", "cubic_cell_side_angstrom": 14.711, "positions_angstrom": {"As": [[9.33, 14.54, 1.99], [11.26, 1.82, 10.07], [2.2, 3.32, 1.46], [0.56, 0.14, 1.08], [0.78, 1.51, 11.35], [12.83, 9.01, 12.6], [6.9, 2.99, 6.47], [2.47, 2.74, 9.87], [6.06, 0.68, 2.99], [10.48, 12.36, 5.55], [13.5, 3.51, 0.28], [9.96, 14.16, 12.28], [3.19, 9.82, 12.72], [8.4, 11.2, 2.87], [7.61, 1.54, 13.9], [5.22, 4.68, 2.6], [5.65, 11.64, 5.42], [0.77, 8.39, 0.47], [2.48, 12.85, 10.78], [8.2, 11.38, 8.32], [5.51, 13.0, 8.62], [1.15, 5.41, 2.32], [10.56, 9.0, 7.88], [5.42, 5.9, 6.0]], "Se": [[6.73, 14.7, 7.38], [11.96, 7.08, 0.57], [7.58, 4.98, 5.29], [2.49, 6.33, 8.55], [1.43, 13.48, 14.04], [10.78, 12.32, 13.59], [4.71, 11.67, 12.77], [3.77, 3.4, 4.09], [5.18, 4.21, 7.71], [12.49, 10.93, 5.35], [8.9, 10.56, 5.22], [10.55, 12.26, 2.46], [12.7, 9.54, 8.95], [3.76, 3.42, 11.84], [13.99, 3.75, 2.64], [2.7, 9.84, 0.4], [1.06, 4.69, 9.63], [0.54, 14.13, 10.14], [7.91, 14.15, 3.91], [13.39, 1.13, 14.62], [2.08, 11.11, 9.33], [12.45, 0.77, 8.27], [4.34, 3.89, 0.47], [10.02, 1.24, 13.87], [0.98, 4.06, 14.14], [7.36, 12.65, 10.25], [13.94, 10.15, 14.5], [12.67, 3.76, 10.43], [10.32, 12.46, 8.0], [7.46, 12.94, 0.08], [8.72, 3.02, 8.12], [4.68, 13.87, 5.06], [8.82, 9.04, 1.82], [7.47, 3.49, 12.5], [12.11, 14.66, 11.31], [3.99, 14.49, 9.59], [3.76, 10.66, 6.43], [0.13, 8.93, 11.33], [8.92, 9.42, 9.57]], "Te": [[10.81, 6.41, 8.38], [6.77, 7.8, 7.19], [11.42, 5.01, 12.22], [5.37, 10.38, 3.08], [7.85, 2.41, 1.71], [11.2, 1.54, 3.02], [1.22, 13.96, 6.63], [5.08, 7.94, 13.08], [0.62, 7.84, 7.8], [10.26, 7.66, 4.24], [0.8, 6.98, 12.87], [5.74, 7.11, 10.53], [11.79, 11.13, 11.41], [1.25, 9.73, 3.8], [13.77, 11.45, 7.45], [6.64, 10.41, 14.0], [8.18, 5.65, 0.47], [8.81, 7.58, 13.39], [13.01, 2.49, 6.46], [13.28, 0.09, 4.3], [10.59, 5.73, 2.22], [8.33, 0.67, 9.32], [14.01, 12.9, 2.37], [2.68, 0.85, 13.1], [11.37, 9.61, 1.15], [9.96, 2.23, 5.52], [1.94, 5.21, 4.82], [4.84, 9.21, 8.61], [9.07, 6.21, 10.97], [3.98, 6.91, 1.9], [11.86, 5.97, 5.82], [2.3, 13.48, 4.1], [3.68, 8.53, 4.35], [5.25, 13.9, 0.97], [14.52, 7.59, 5.09], [5.91, 2.11, 10.99], [1.14, 1.98, 6.89]]}}, "density": {"method": "The volume that VASP's r²SCAN+rVV10 gave after the learned potential's quench.", "known_error": "It was about 4% under the measured density in 32 chalcogenide glasses and films.", "g_per_cm3": 5.01}, "thermal_conductivity": {"method": "Calculated by the harmonic theory of Allen and Feldman, in r²SCAN+rVV10 without spin, by our plane-wave PAW DFT code. That relaxed the cell's atoms again at its volume, to 0.003 eV/Å, and found its force constants by perturbation theory, at 300 eV and Γ. They were interpolated to 4×4×4 wavevectors. The long-ranged forces of the Born charges are left out in this cell, where the filled and empty levels at that k-point, which may be a defect's, lie within 0.5 eV, and the levels there are smeared by 0.05 eV. A mode's diffusivity sums its couplings to the others by the heat flux, and we gave that sum's delta function a Gaussian's standard deviation of 0.32 meV, which is four spacings of the lower half of the modes. The modes have Bose–Einstein statistics, and the structure is frozen at every temperature. Anharmonicity, the long free paths of sound waves, any electrons' heat and a film's interfaces are left out.", "known_error": "It usually reads low, and it failed its check on changes. For about 35 chalcogenide glasses and films at room temperature, it gave a median of about 0.75 of the measured value, and 0.6 to 1.15 for eight in ten. Most bulk selenides read about 0.7, as did Ge₂Sb₂Te₅, the best-measured film, while one laboratory's films and two Te-rich glasses mostly read high. It followed the changes among bulk Ge–Ga–Se glasses, but among like tellurides it did worse than assuming none. Other temperatures are unchecked, and many such glasses soften or crystallise below 600 K.", "cautions": ["Some of these results are doubtful; see the notes after them."], "at_300_k_w_per_m_k": 0.136, "along_x_y_and_z_at_300_k_w_per_m_k": [0.148, 0.13, 0.129], "by_temperature_w_per_m_k": {"100 K": 0.127, "150 K": 0.132, "200 K": 0.134, "250 K": 0.135, "300 K": 0.136, "400 K": 0.136, "500 K": 0.136, "600 K": 0.136}, "notes_on_the_results": {"cautions": ["In this cell, some interpolated modes away from Γ are imaginary, and are left out."]}}, "run_times": ["r²SCAN+rVV10 relaxation, perturbation theory and Allen–Feldman sums in our DFT code (100 atoms): 1,271 s on 16 vCPUs (AMD EPYC)."]}